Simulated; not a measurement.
{"formula": "TaOI2", "space_group": "C2/m", "property": "lattice thermal conductivity", "of": {"temperature_K": 600}, "method": {"name": "the phonons' Boltzmann equation with three-phonon, four-phonon and isotope scattering, and wave-like tunnelling between branches, on forces from r²SCAN+rVV10", "program": "The DFT code, phono3py 4.13 and FourPhonon 1.3, with our own scripts for the force constants", "known_error": "In our test of r²SCAN+rVV10 near 300 K on 14 crystals of layers or chains, and none of molecules, it was typically a factor of 1.4 from the measured value, and mostly too high."}, "notes": ["The conductivity is a mean over directions, for the perfect lattice as it is at 0 K, whether or not that survives to this temperature.", "The force constants were fitted to the forces in 178 randomly displaced supercells, with Born charges found by perturbation theory with r²SCAN.", "Across weak bonds the value is the least sure: in three layered crystals, other random supercells moved it by 11 to 24%, and the ratio of the best direction to the worst by up to 37%.", "The strongest bonds set the cubic forces' share, which says little of a loosely held atom.", "The carriers' medians are weighted by the heat that each mode carries, and that of the free path needn't be the product of the other two. These medians follow whichever modes still carry the heat, so more scattering can raise them.", "The carriers' speed along a direction is only its part that way, and the figures that name no direction are of the mean.", "Branches are counted from the lowest at each wavevector.", "The phonons' mesh has 1,530 wavevectors, and a listed mode's share of the heat is that of all its equivalent wavevectors together. The modes nearest Γ also stand for the longer waves that the mesh misses, so their shares, and those of the lowest frequencies, depend on the mesh. The four-phonon rates are sampled at random, so the lifetime and share of a mode that is scattered mostly that way can be far off.", "Tunnelling between branches is in the conductivity, and is left out of the shares of the heat and of the medians.", "The grains' walls are taken to scatter every phonon. The values by axis within one grain include tunnelling.", "An element's sites are numbered in the order in which the structure lists them.", "Wavevectors q are in the reciprocal axes of the conventional cell.", "The values leave out spin–orbit coupling.", "The remaining notes are on the crystal's structure and ground state.", "The gap of a halide in r²SCAN+rVV10 is typically 25 to 35% too narrow, by our tests."], "structure": {"cell": {"a": 15.443, "b": 3.864, "c": 7.461, "beta": 105.29}, "sites": [["Ta", "4i", 0.0004, 0, 0.2945], ["O", "4i", 0.5007, 0, 0.2874], ["I", "4i", 0.1263, 0, 0.0679], ["I", "4i", 0.1547, 0, 0.5863]], "relaxed_in": "r²SCAN+rVV10", "starting_structure": "a measured one from the Crystallography Open Database"}, "values": {"conductivity_W_per_m_K": 5.8, "conductivity_by_axis_W_per_m_K": {"a": 0.89, "b": 11, "c": 6.0}, "principal_conductivities_W_per_m_K": [0.53, 6.0, 11], "isotopically_pure_conductivity_W_per_m_K": 5.8, "conductivity_in_100_nm_grains_W_per_m_K": 4.6, "conductivity_by_axis_within_one_100_nm_grain_W_per_m_K": {"a": 0.6, "b": 9.4, "c": 4.2}, "frequency_below_which_heat_is_carried_in_100_nm_grains_cm-1": {"50%": 75, "90%": 460}, "percent_of_heat_by_the_lowest_three_branches_in_100_nm_grains": 43, "lattice_thermal_diffusivity_mm2_per_s": 3.8, "isochoric_heat_capacity_MJ_per_m3_K": 1.5, "heat_carriers": {"median_free_path_nm": 16, "median_speed_km_per_s": 2.8, "median_lifetime_ps": 6.7, "percent_of_heat_capacity_that_carries_half_the_heat": 6.3}, "heat_carriers_along_the_best_direction": {"median_speed_km_per_s": 5.0, "median_lifetime_ps": 3.5, "percent_of_heat_capacity_that_carries_half_the_heat": 3.7}, "heat_carriers_along_the_worst_direction": {"median_speed_km_per_s": 1.1, "median_lifetime_ps": 35, "percent_of_heat_capacity_that_carries_half_the_heat": 0.14}, "frequency_below_which_heat_is_carried_cm-1": {"50%": 64, "90%": 238}, "percent_of_heat_by_frequency_cm-1": {"0 to 100": 71, "100 to 200": 17, "200 to 300": 4, "300 to 400": 0, "400 to 500": 1, "500 to 600": 2, "600 to 700": 3, "over 700": 3}, "percent_of_heat_by_branch": {"1": 12, "2": 25, "3": 14, "4": 4, "5": 3, "6": 2, "7 to 24": 41}, "modes_that_carry_the_most_heat": [{"branch": 2, "at": "q = (0, 0, 1/9)", "equivalent_wavevectors": 2, "frequency_cm-1": 10, "speed_km_per_s": 1.8, "lifetime_ps": 590, "percent_of_heat": 1.9}, {"branch": 2, "at": "q = (1/5, 0, −1/9)", "equivalent_wavevectors": 2, "frequency_cm-1": 10, "speed_km_per_s": 1.7, "lifetime_ps": 370, "percent_of_heat": 1.0}, {"branch": 2, "at": "q = (0, 1/17, 1/9)", "equivalent_wavevectors": 4, "frequency_cm-1": 21, "speed_km_per_s": 3.7, "lifetime_ps": 40, "percent_of_heat": 0.9}, {"branch": 2, "at": "q = (1/5, 1/17, −1/9)", "equivalent_wavevectors": 4, "frequency_cm-1": 22, "speed_km_per_s": 3.5, "lifetime_ps": 38, "percent_of_heat": 0.8}, {"branch": 3, "at": "q = (0, 0, 1/9)", "equivalent_wavevectors": 2, "frequency_cm-1": 20, "speed_km_per_s": 3.9, "lifetime_ps": 45, "percent_of_heat": 0.7}, {"branch": 2, "at": "q = (0, 1/17, 0)", "equivalent_wavevectors": 2, "frequency_cm-1": 8, "speed_km_per_s": 1.6, "lifetime_ps": 260, "percent_of_heat": 0.7}, {"branch": 3, "at": "q = (1/5, 0, −1/9)", "equivalent_wavevectors": 2, "frequency_cm-1": 21, "speed_km_per_s": 3.8, "lifetime_ps": 40, "percent_of_heat": 0.5}, {"branch": 2, "at": "q = (0, 2/17, 1/9)", "equivalent_wavevectors": 4, "frequency_cm-1": 25, "speed_km_per_s": 3.2, "lifetime_ps": 40, "percent_of_heat": 0.5}], "heat_capacity_weighted_anharmonic_linewidth_percent_of_frequency": 2.8, "that_linewidth_without_four_phonon_scattering_percent": 1.7, "cubic_forces_at_classical_thermal_displacements_percent_of_harmonic": 23, "four_phonon_percent_of_heat_carrying_phonons_scattering": 17, "tunnelling_percent_of_conductivity": 2}, "ground_state": {"method": "r²SCAN+rVV10", "program": "dft", "energy_above_hull_meV_per_atom": 0, "magnetic_order": "none"}, "notes_on_the_results": {"notes": ["The direction of the lowest principal value lies along the normal to b and c.", "The conductivity would be 37% higher without four-phonon scattering, and 13% lower in the relaxation-time approximation. The rise without four-phonon scattering is more than those collisions' share suggests, partly since it rests on modes with little other scattering, which are sampled coarsely.", "Our own correction for the longest sound waves, which phono3py's mesh samples poorly, gives 5% of the conductivity.", "By the fitted force constants, the lowest optical mode at Γ is 57 cm⁻¹, moving the atoms mostly along b, with 100% of its kinetic energy on I (86% on I1 and 14% on I2); and the lowest mode of the waves that double the cell, at the zone-boundary point q = (1, 0, 0), is 19 cm⁻¹, moving the atoms mostly along b, with 49% of its kinetic energy on I (26% on I1 and 23% on I2) and 47% on Ta. Under 40 cm⁻¹ the fit can be off by tens of cm⁻¹, and can hide a weak instability. A mode can be low because its atoms are heavy, so these shares needn't show which atom is held most loosely.", "A separate calculation of its harmonic spectrum, by frozen waves, found no imaginary mode at its own wavevectors."]}, "run_times": {"this_property": ["Drawing of randomly displaced supercells: 2 s on 4 vCPUs (AMD EPYC).", "r²SCAN+rVV10 single point, 138 runs: from 8 s (32 atoms, 2×2×2 k-mesh) to 28 s (40 atoms, 18 k-points) on 16 vCPUs, summing to 31 min.", "r²SCAN+rVV10 single point, 44 runs (24 atoms): from 16 s (2×2×2 k-mesh) to 28 s (12 k-points) on 4 vCPUs (AMD EPYC), summing to 16 min.", "r²SCAN DFPT permittivity and Born charges with their ground state (8 atoms, 120 k-points, further k-points of its own for the field's response): 36 s on 16 vCPUs (AMD EPYC).", "phono3py and FourPhonon, phonon Boltzmann transport with three-phonon scattering and randomly sampled four-phonon processes, after a fit of force constants to given forces (8 atoms, 1,530 three-phonon q-points): 6.2 min on 16 vCPUs (AMD EPYC).", "Together these used 11 vCPU-hours."]}}